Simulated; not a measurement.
{"formula": "VMo5", "space_group": "Cmmm", "property": "electric field gradients and quadrupole couplings", "method": {"name": "r²SCAN", "program": "dft", "known_error": "In our tests on 74 crystals, 83 quadrupole couplings of various elements lay typically 10% from the measured ones, and within 25% four times in five, though small ones can be far off."}, "caution": "Some of these results are doubtful; see the notes after them.", "values": {"sites": null}, "structure": {"cell": {"a": 4.419, "b": 13.237, "c": 3.125}, "sites": [["V", "2a", 0, 0, 0], ["Mo", "2c", 0.5, 0, 0.5], ["Mo", "4i", 0, 0.3345, 0], ["Mo", "4j", 0, 0.1651, 0.5]], "relaxed_in": "r²SCAN", "starting_structure": "a calculated one from the Alexandria database"}, "ground_state": {"method": "r²SCAN", "program": "dft", "energy_above_hull_meV_per_atom": 6, "magnetic_order": "none"}, "notes_on_the_results": {"notes": ["The gradients are for atoms at rest. Vzz is the tensor's principal value of largest size, in 10²¹ V/m², and η its asymmetry. C_Q is the size of eQVzz/h, for ⁵¹V, which has spin 7/2 and Q = −52 mb (Stone, IAEA, INDC(NDS)-0833, 2021). A site's number counts its element's sites in the structure's order. None is given as a value, since a gradient at V didn't settle.", "The gradient at V didn't settle, since its Vzz of about −0.13 changes by 0.07 on a coarser mesh of k-points.", "Vzz at other sites: Mo1 −0.20, Mo2 +0.17, Mo3 −0.16. Vzz at Mo is unsure, since it changes much with the k-points.", "At another element's site that isn't called unsure, a coarser mesh of k-points may change the gradient by up to a quarter, or by 0.04 × 10²¹ V/m² where it is small.", "The remaining notes are on the crystal's structure and ground state.", "The crystal lies 6 meV per atom above another structure of this formula, one from Alexandria in space group Cmmm too but with its atoms arranged differently."]}, "run_times": {"this_property": ["r²SCAN single point with electric field gradients (6 atoms, 4,160 k-points): 17 s on 16 vCPUs (AMD EPYC).", "r²SCAN single point with electric field gradients (6 atoms, 1,950 k-points): 27 s on 4 vCPUs (AMD EPYC).", "Together these used 6.3 vCPU-minutes."]}}